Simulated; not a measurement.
{"formula": "Sc2Hf3N4", "space_group": "P-3m1", "property": "orbital make-up of the electronic states", "method": {"name": "r²SCAN, with Löwdin's projections of the states", "program": "our DFT code", "known_error": "In our tests on 61 crystals, our DFT code and VASP agreed within 0.05 eV on a centre and 1 point on a share nine times in ten, but another choice of orbitals often changes a share by 10 to 60% of itself, and typically moves a centre by 0.1 eV, or by 0.3 for an early metal's d and 0.7 for a metal's p."}, "notes": ["Our DFT code projects the states on free atoms' orbitals, made orthogonal by Löwdin's method, and our own script averages over energy, so counts and shares are approximate.", "A shell's centre is the mean energy of the middle 80% of its filled states, over all its element's atoms, and its marks are the means around their 10% and 90% points. Its count includes its share of the bonds, so a formally empty shell has one too.", "What a shell has below the lowest energy that is counted, as in the 2s bands of N, O and F, is left out, so its count can be short.", "Energies are from the Fermi level, and states are counted down to −12 eV. A shell may have gaps between its marks, so its centre is a mean and needn't be a level. Weight in a distant band can pull a mark far out, and the centre too.", "Densities of states are of both spins, and are converged to about 5%, except beside narrow peaks and in dips. Those at the Fermi level are averaged over about 0.1 eV, so beside a steep edge they take in its tail.", "The rest of the states lies in shells that aren't named, such as most elements' outer s, or in no orbital, as between the atoms. Most metals' empty p shells aren't projected on, so their neighbours' counts and shares take in part of that weight.", "The d shell of Sc is wide enough to take in part of the neighbours' states, so its weight in the filled states and at the Fermi level can be too high.", "These states are calculated without spin–orbit coupling, which would split Hf 5d."], "values": {"filled_shells": {"Sc 3d": {"electrons_per_atom": 1.6, "centre_eV": -3.84, "lower_mark_eV": -6.1, "upper_mark_eV": -0.7}, "Hf 5d": {"electrons_per_atom": 2.5, "centre_eV": -3.04, "lower_mark_eV": -6.1, "upper_mark_eV": -0.4}, "N 2p": {"electrons_per_atom": 4.2, "centre_eV": -4.84, "lower_mark_eV": -6.4, "upper_mark_eV": -3.4}}, "states_at_the_fermi_level_per_eV_per_atom": 0.34, "mean_states_per_eV_per_atom_in_ranges_from_the_fermi_level": {"−1.5 to 0 eV": 0.34, "−0.3 to 0 eV": 0.28, "0 to 0.3 eV": 0.28, "0 to 1.5 eV": 0.3}, "shares_at_the_fermi_level_percent": {"Hf 5d": 63, "Sc 3d": 15, "N 2p": 12, "the rest": 10}, "states_at_the_fermi_level_per_eV_per_atom_of_its_element": {"Sc 3d": 0.22, "Hf 5d": 0.64, "N 2p": 0.095}}, "structure": {"cell": {"a": 3.199, "c": 12.966}, "sites": [["Sc", "2d", "1/3", "2/3", 0.2038], ["Hf", "1a", 0, 0, 0], ["Hf", "2d", "1/3", "2/3", 0.5992], ["N", "2c", 0, 0, 0.3006], ["N", "2d", "1/3", "2/3", 0.9038]], "relaxed_in": "r²SCAN", "starting_structure": "a calculated one from the Alexandria database"}, "ground_state": {"method": "r²SCAN", "program": "our DFT code", "energy_above_hull_meV_per_atom": 11, "magnetic_order": "none"}, "notes_on_the_results": {"notes": ["Within 1.5 eV of the Fermi level the density of states, per eV and atom and averaged over about 0.1 eV, is highest (0.63) at −0.65 eV. It stays above half of that from −0.97 to −0.48 eV. Within 1.5 eV of the Fermi level it is lowest (0.17) at the lower end of that range."]}, "run_times": {"this_property": ["Our DFT code, r²SCAN single point with density of states (9 atoms, 507 k-points, 2,880-point k-mesh for the density of states): 14 s on 16 vCPUs (AMD EPYC)."]}}